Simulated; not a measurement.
{"formula": "AlV3O9", "space_group": "C2/c", "property": "pair of antisites", "of": {"defect": "Al and V on each other's sites", "charge": 0}, "method": {"name": "r²SCAN supercell, relaxed in a fixed cell", "program": "dft", "known_error": "It wasn't checked against measurement; in our tests larger cells changed it by up to 0.52 eV, and may change it by more where the two atoms aren't neighbours or leave their sites."}, "notes": ["Two nearby atoms of unlike elements, from among Al and V, were exchanged in a supercell of 104 atoms that repeats every 12.0 Å, and all atoms were relaxed in the fixed cell.", "Only the neutral defect was calculated, though in a crystal with a gap a charged one may cost less.", "An element's sites are numbered in the order in which the structure lists them.", "The remaining notes are on the crystal's structure and ground state.", "In our tests on thirteen oxides of pentavalent V, the gap in r²SCAN was from 13% narrower than the measured one to 30% wider, and more often wider."], "values": {"energy_to_exchange_two_nearby_atoms_eV": 1.82}, "structure": {"cell": {"a": 13.834, "b": 6.854, "c": 9.838, "beta": 125.85}, "sites": [["Al", "4c", 0.25, 0.25, 0], ["V", "4e", 0, 0.4858, 0.25], ["V", "8f", 0.1248, 0.1031, 0.1823], ["O", "4a", 0, 0, 0], ["O", "8f", 0.0734, 0.3337, 0.1939], ["O", "8f", 0.1033, 0.3762, 0.9076], ["O", "8f", 0.1693, 0.0355, 0.8476], ["O", "8f", 0.2333, 0.1294, 0.1586]], "relaxed_in": "r²SCAN", "starting_structure": "a calculated one from the Alexandria database"}, "ground_state": {"method": "r²SCAN", "program": "dft", "energy_above_hull_meV_per_atom": 7, "magnetic_order": "none"}, "notes_on_the_results": {"notes": ["The cheapest pair is Al–V2 (3.30 Å), whose exchange takes 1.82 eV.", "The mean distance to the atoms that were nearest to each site goes from 1.90 to 1.88 Å with V on Al's site (6 O, which end at 1.65 to 2.11 Å) and from 1.71 to 1.76 Å with Al on V2's site (4 O, which end at 1.66 to 1.85 Å).", "The crystal's gap in r²SCAN is 2.74 eV, and the swap leaves 4.0 electrons in it, about 0.8 eV above the valence band, and 2.0 empty states in it, about 1.9 eV above the valence band, and 4.0 empty states in it, about 2.4 eV above the valence band.", "A learned potential (PET-OMat) finds the crystal itself ready to distort, which may be its own error, so DFT started from the undistorted crystal. Other minima weren't looked for, and one may be lower. Also relaxed: Al–V2 (3.50 Å), at the same energy; Al–V1 (3.37 Å), 0.02 eV higher."]}, "run_times": {"this_property": ["The learned potential PET-OMat, relaxations of a supercell with an antisite pair (104 atoms, 3 defect positions): 1.7 min on 16 vCPUs (Intel Xeon).", "r²SCAN relaxation in a fixed cell, 4 runs (104 atoms, 4 k-points): from 43 s (7 steps) to 78 s (9 steps) on 16 vCPUs (AMD EPYC), summing to 4.4 min.", "r²SCAN single point, 10 runs: from 13 s (26 atoms, 48 k-points) to 67 s (104 atoms, 12 k-points) on 16 vCPUs (AMD EPYC), summing to 7.9 min.", "r²SCAN single point (26 atoms, 16 k-points): 13 s on 4 vCPUs (AMD EPYC).", "Together these used 3.7 vCPU-hours.", "Its runs, timed or not, include those on the perfect crystal."]}}